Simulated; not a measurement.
{"title": "GeH₃* + H* → GeH₂* + H₂(g), at two neighbouring rebonded atoms at a step's foot (Si–GeH₃ and Si–H) on otherwise H-covered Si(001)-2×1 with rebonded SB steps", "sort": "elimination from an adsorbed fragment", "process": "epitaxy on Si from the vapour, or its doping, pretreatment or contamination", "equation": "GeH₃* + H* → GeH₂* + H₂(g)", "surface": "H-covered Si(001)-2×1 with rebonded SB steps: a strip of the top layer, three dimers long, that repeats every eight surface spacings. The steps cross its dimer rows, and the lower terrace's first atoms are bonded to their edges. Each dangling bond bears H, except at the reacting site. The site is two neighbouring rebonded atoms at a step's foot (Si and Si), of which the first bears GeH₃ and the second H. In the equation, * marks a group on the surface.", "series": [{"series": "elimination from an adsorbed fragment, as the face changes (reaction: GeH₃* + H* → GeH₂* + H₂(g); crystal: Si; cover of the other sites: H)", "what_changes": "the face", "here": "(001)-2×1 with rebonded SB steps, at two neighbouring rebonded atoms at a step's foot (Si–GeH₃ and Si–H)"}, {"series": "elimination from an adsorbed fragment, as the reaction changes (crystal: Si; face: (001)-2×1 with rebonded SB steps; cover of the other sites: H; site: two neighbouring rebonded atoms at a step's foot)", "what_changes": "the reaction", "here": "GeH₃* + H* → GeH₂* + H₂(g), at two neighbouring rebonded atoms at a step's foot (Si–GeH₃ and Si–H)"}], "method": {"slab": "The slab has 7 atomic layers, and was built at the bulk's r²SCAN+rVV10 lattice constants. Its lowest two layers are held, as is the underside's ending of H. The top's reconstruction and cover were chosen, and weren't tested against others. For this record DFT relaxed all but the 128 held atoms of the slab's 299 (GeSi₂₀₄H₉₄), in a periodic cell of 15.37 by 30.75 Å at 90° (4.73 nm²) that is 25 Å high.", "dft": "Plane-wave PAW DFT in our DFT code, with a cutoff of 510 eV (around which the plane waves fade out), the single k-point (0.25, 0.25), Gaussian smearing of 0.02 eV and a dipole correction. Each gas is one molecule in a box, at the same cutoff. Structures were converged on r²SCAN+rVV10's own forces, to 0.03 eV/Å unless a doubt says otherwise, by our optimiser, in which a learned potential only chooses the next point. Each energy is then a single point with a search for lower electronic states, magnetic ones included. The values in HSE06-D3(BJ), rev-vdW-DF2 and RPBE are such single points on r²SCAN+rVV10's structures, and not those methods' own minima or saddles. RPBE has no dispersion term, so can put a state that dispersion binds, as it does a large adsorbed molecule, far too high.", "search": "Paths were searched with the potential PET-MAD (PET-MAD-S 1.6, learned from r²SCAN without spin), with D3(BJ) added. From 6 choices of reacting atoms it relaxed 96 poses with the bonds half made, tried to climb from 3 of them to saddles, and drove the bonds from 10 other starts, and found 11 paths, repeats included. The choices were of these sorts: the group's H leaves with the other site's H; the group's H leaves with the other site's H, and its Ge atom bonds to that site. 2 of the lowest paths were then tried in DFT. The record gives one that runs downhill from the gas if there is one, and otherwise the lowest, preferring those without side reactions. Each saddle has a negative curvature in DFT, and was followed down on both sides. A lower path, or another reaction altogether, may exist.", "clusters": "A value “on a cluster” is the slab's in HSE06-D3(BJ), plus the named method's less HSE06-D3(BJ)'s on H14GeSi5, which is cut from each structure around the reacting atoms, with H on its 10 cut bonds. A gas is its own cluster. Those runs are our DFT code's, all-electron and scalar-relativistic, with the functionals in x2c-TZVPPall with added diffuse functions, and with no counterpoise correction. CCSD(T) is on restricted Hartree–Fock orbitals, with a frozen core and frozen natural orbitals, in x2c-TZVPPall, and MP2 adds the step to x2c-QZVPPall with diffuse functions, without extrapolating. Whatever the cluster leaves out, such as most of a molecule's binding by dispersion, stays the hybrid's. As a test of the cut, the change from r²SCAN+rVV10 to HSE06-D3(BJ) in the barrier differs by 0.01 eV between cluster and slab, or 0% of that value.", "zero_point_terms": "They are harmonic, from the vibrations of 10 atoms at and around the reacting bonds, with all the others held. Each is for r²SCAN+rVV10's own states, and needn't suit a method whose value is between others.", "warnings": "The optimiser's points go through the program's interface for dynamics, which can warn of a trajectory's energy whenever the search jumps to an unrelated structure. A real change of electronic state at a given structure shows against its single point, and is then listed as a doubt."}, "known_errors": ["This sort of step hasn't been checked against measurements. Where 17 of our saddles' energies from the gas were set against experiments, mostly for small molecules on silicon and metals, r²SCAN+rVV10 was off by 0.38 eV on average (70% of their mean size), and too low in 16. On the same structures the error was 0.30 eV (55%) in rev-vdW-DF2, 0.28 eV (51%) in RPBE.", "In 94 random steps of this kind, a second search with two to four times the tries found a path more than 0.1 eV lower, or one with no barrier, in 6, where barriers averaged 1.0 eV. Six slower ones hadn't ended, and neither search can find a mechanism that wasn't among its routes.", "On our structures, mostly of non-metals, VASP's single points repeated 133 of r²SCAN+rVV10's barriers to 0.008 eV on average (1% of their mean size), and 159 reaction energies to 0.012 eV (1%). A finer k-mesh moved such values by under 0.01 eV on average (under 1%), and by 0.17 eV at most.", "Energies are electronic ones, extrapolated to no smearing, with no zero-point, thermal or entropy terms and no spin–orbit coupling. They hold for this slab and coverage, and the slab's size wasn't varied for this case."], "reacting_bonds": {"site_and_mechanism": "the group's H leaves with the other site's H, and its Ge atom bonds to that site", "bonds_to_form": ["H299–H295", "Ge296–Si24"], "bonds_to_break": ["Ge296–H299", "Si24–H295"]}, "outcome": "One saddle was found on the path.", "values": [{"quantity": "barrier", "definition": "The energy of the saddle less that of the surface before the step.", "eV": {"r²SCAN+rVV10": 2.75, "CCSD(T) on a cluster": 3.07, "HSE06-D3(BJ)": 2.77, "rev-vdW-DF2": 2.56, "RPBE": 2.64, "ωB97M-V on a cluster": 3.04}, "agreement": "The slab's 3 methods with dispersion span 0.21 eV, or 8% of r²SCAN+rVV10's value.", "zero_point_term_to_add_eV": {"r²SCAN+rVV10": -0.11}}, {"quantity": "reverse barrier", "definition": "The energy of the saddle less that of the path's end.", "eV": {"r²SCAN+rVV10": 1.71, "CCSD(T) on a cluster": 1.96, "HSE06-D3(BJ)": 1.73, "rev-vdW-DF2": 1.69, "RPBE": 1.74, "ωB97M-V on a cluster": 1.89}, "agreement": "The slab's 3 methods with dispersion span 0.04 eV, or 2% of r²SCAN+rVV10's value.", "zero_point_term_to_add_eV": {"r²SCAN+rVV10": 0.0}}, {"quantity": "reaction energy", "definition": "The energy of the products apart less that of the surface before the step. It's negative where the step releases energy. The surface after was relaxed from this path's end, and may not be in its lowest form.", "eV": {"r²SCAN+rVV10": 1.1, "CCSD(T) on a cluster": 1.18, "HSE06-D3(BJ)": 1.12, "rev-vdW-DF2": 0.94, "RPBE": 0.87, "ωB97M-V on a cluster": 1.22}, "agreement": "The slab's 3 methods with dispersion agree on the sign, and span 0.18 eV, or 16% of r²SCAN+rVV10's value. RPBE, without dispersion, has the same sign as r²SCAN+rVV10.", "zero_point_term_to_add_eV": {"r²SCAN+rVV10": -0.15}}, {"quantity": "reaction energy before anything leaves", "definition": "The energy of the path's end less that of the surface before the step.", "eV": {"r²SCAN+rVV10": 1.04, "CCSD(T) on a cluster": 1.11, "HSE06-D3(BJ)": 1.04, "rev-vdW-DF2": 0.87, "RPBE": 0.9, "ωB97M-V on a cluster": 1.14}, "agreement": "The slab's 3 methods with dispersion agree on the sign, and span 0.17 eV, or 16% of r²SCAN+rVV10's value. RPBE, without dispersion, has the same sign as r²SCAN+rVV10.", "zero_point_term_to_add_eV": {"r²SCAN+rVV10": -0.11}}, {"quantity": "desorption energy of what leaves", "definition": "The energy of the products apart less that of the path's end. It includes the surface's relaxation afterwards, and no barrier to it was searched for.", "eV": {"r²SCAN+rVV10": 0.05, "CCSD(T) on a cluster": 0.07, "HSE06-D3(BJ)": 0.09, "rev-vdW-DF2": 0.07, "RPBE": -0.04, "ωB97M-V on a cluster": 0.07}, "agreement": "The slab's 3 methods with dispersion agree on the sign, and span 0.04 eV. RPBE, without dispersion, has the opposite sign to r²SCAN+rVV10.", "zero_point_term_to_add_eV": {"r²SCAN+rVV10": -0.04}}], "rate_constants": {"about": "log₁₀ of rates in s⁻¹ over one saddle at one site, by harmonic transition-state theory. Each takes its method's energies, and r²SCAN+rVV10's quantum vibrations of the atoms that the zero-point terms cover, with those under 50 cm⁻¹ raised to that. The spread is that of the methods with dispersion. It isn't the whole error, since tunnelling, other paths, anharmonic motion and the other atoms' entropy are left out. None is given where a barrier is too low for the theory, or from a molecule that the method binds by under 3kT. They haven't been checked against measurements, and aren't rates of growth or etching.", "tables": [{"of": "From the surface before the step over the saddle.", "rates": [{"celsius": 400, "log10_per_second": {"r²SCAN+rVV10": -7.1, "CCSD(T) on a cluster": -9.5, "HSE06-D3(BJ)": -7.2, "rev-vdW-DF2": -5.6, "RPBE": -6.3, "ωB97M-V on a cluster": -9.2}, "spread_in_decades": 3.9}, {"celsius": 600, "log10_per_second": {"r²SCAN+rVV10": -2.5, "CCSD(T) on a cluster": -4.3, "HSE06-D3(BJ)": -2.6, "rev-vdW-DF2": -1.4, "RPBE": -1.8, "ωB97M-V on a cluster": -4.1}, "spread_in_decades": 2.9}, {"celsius": 800, "log10_per_second": {"r²SCAN+rVV10": 0.4, "CCSD(T) on a cluster": -1.1, "HSE06-D3(BJ)": 0.3, "rev-vdW-DF2": 1.3, "RPBE": 1.0, "ωB97M-V on a cluster": -0.9}, "spread_in_decades": 2.4}, {"celsius": 1000, "log10_per_second": {"r²SCAN+rVV10": 2.4, "CCSD(T) on a cluster": 1.2, "HSE06-D3(BJ)": 2.4, "rev-vdW-DF2": 3.2, "RPBE": 2.9, "ωB97M-V on a cluster": 1.3}, "spread_in_decades": 2.0}]}]}, "notes": ["Where two minima follow each other on the path, the saddle between them wasn't located. They can differ in conformation or in bonding."], "states": {"about": "All of these are r²SCAN+rVV10's, unless a key names another method. An atom's number is its place in the cell, and a bonded neighbour is any atom within about 1.3 times the sum of the covalent radii, which at a saddle can be a mere contact. Energies count from the surface before the step, with any arriving gas far away. An imaginary wavenumber is from DFT's curvature along a direction that the optimiser's model gave, so its size is a lower limit. Stiff vibrations are the harmonic ones above 1300 cm⁻¹, of the atoms around the reacting bonds alone. Bader's charges are left out where their basins were doubtful, and on a slab with covalent bonds between like atoms, where their signs can mislead. Löwdin's are on another scale, and are too positive by the electrons that their orbitals miss, as their mean shows. A slab's gap and edges are those of the whole thin slab at its k-points, surface states and underside included, so they aren't the material's own. Those points omit Γ, so they can overstate even the slab's gap, and serve only to compare states. Where a molecule has no bound empty level, its LUMO is a state of its box. The dipole is the whole cell's, and is positive where its positive end is on top.", "in_order": [{"state": "the surface before the step", "is": "a minimum", "energy_eV": 0.0, "lengths_Å": {"H299–H295": 5.27, "Ge296–Si24": 4.47, "Ge296–H299": 1.53, "Si24–H295": 1.49}, "stiff_vibrations_per_cm": [2114, 2128, 2131, 2158], "bonded_neighbours_Å": {"Si24": "H295 1.49, Si55 2.39, Si56 2.40, Si28 2.51", "H295": "Si24 1.49", "Ge296": "H298 1.53, H299 1.53, H297 1.53, Si23 2.37", "H299": "Ge296 1.53"}, "loewdin_charges_e": {"Si24": 0.17, "H295": -0.05, "Ge296": 0.25, "H299": -0.03, "mean of all atoms": 0.04}, "gap_eV": {"r²SCAN+rVV10": 1.42, "HSE06-D3(BJ)": 1.85}, "band_edges_from_the_vacuum_eV": {"r²SCAN+rVV10": {"highest_filled": -5.29, "lowest_empty": -3.87}, "HSE06-D3(BJ)": {"highest_filled": -5.53, "lowest_empty": -3.67}}, "dipole_e_Å": 0.46}, {"state": "the path's start", "is": "a minimum", "energy_eV": 0.0, "lengths_Å": {"H299–H295": 3.0, "Ge296–Si24": 4.47, "Ge296–H299": 1.53, "Si24–H295": 1.49}}, {"state": "the saddle", "is": "a saddle", "energy_eV": 2.75, "lengths_Å": {"H299–H295": 0.9, "Ge296–Si24": 3.04, "Ge296–H299": 2.26, "Si24–H295": 1.76}, "angles_deg": {"Ge296–H299–H295": 173, "Si24–H295–H299": 75, "H299–Ge296–Si24": 35, "H295–Si24–Ge296": 77}, "imaginary_wavenumber_per_cm": 924, "stiff_vibrations_per_cm": [1430, 1974, 2006, 2211], "bonded_neighbours_Å": {"Si24": "H299 1.76, H295 1.76, Si55 2.42, Si56 2.46, Si28 2.48", "H295": "H299 0.90, Si24 1.76", "Ge296": "H297 1.55, H298 1.55, Si23 2.38", "H299": "H295 0.90, Si24 1.76"}, "loewdin_charges_e": {"Si24": 0.3, "H295": 0.04, "Ge296": -0.06, "H299": 0.13, "mean of all atoms": 0.04}, "gap_eV": {"r²SCAN+rVV10": 1.15, "HSE06-D3(BJ)": 1.51}, "dipole_e_Å": 0.41}, {"state": "intermediate 1", "is": "a minimum", "energy_eV": 1.04, "lengths_Å": {"H299–H295": 0.74, "Ge296–Si24": 2.47, "Ge296–H299": 3.98, "Si24–H295": 3.74}}, {"state": "the path's end", "is": "a minimum", "energy_eV": 1.04, "lengths_Å": {"H299–H295": 0.74, "Ge296–Si24": 2.47, "Ge296–H299": 3.91, "Si24–H295": 4.22}, "stiff_vibrations_per_cm": [2047, 2073, 4386], "bonded_neighbours_Å": {"Si24": "Si55 2.38, Si56 2.46, Si28 2.50, Ge296 2.47", "H295": "H299 0.74", "Ge296": "H297 1.54, H298 1.54, Si24 2.47, Si23 2.47", "H299": "H295 0.74"}, "loewdin_charges_e": {"Si24": 0.04, "H295": 0.04, "Ge296": 0.19, "H299": 0.02, "mean of all atoms": 0.04}, "gap_eV": {"r²SCAN+rVV10": 1.43, "HSE06-D3(BJ)": 1.86}, "dipole_e_Å": 0.5}, {"state": "the surface after the step", "is": "a minimum", "lengths_Å": {"Ge296–Si24": 2.47}, "stiff_vibrations_per_cm": [2047, 2072], "bonded_neighbours_Å": {"Si24": "Si55 2.38, Si56 2.46, Si28 2.50, Ge296 2.47", "Ge296": "H297 1.54, H298 1.54, Si24 2.47, Si23 2.47"}, "loewdin_charges_e": {"Si24": 0.05, "Ge296": 0.19, "mean of all atoms": 0.04}, "gap_eV": {"r²SCAN+rVV10": 1.42, "HSE06-D3(BJ)": 1.85}, "band_edges_from_the_vacuum_eV": {"r²SCAN+rVV10": {"highest_filled": -5.28, "lowest_empty": -3.86}, "HSE06-D3(BJ)": {"highest_filled": -5.51, "lowest_empty": -3.66}}, "dipole_e_Å": 0.49}, {"state": "the leaving gas", "is": "a molecule of H₂", "lengths_Å": {"H299–H295": 0.74}, "stiff_vibrations_per_cm": [4428], "bonded_neighbours_Å": {"H295": "H299 0.74", "H299": "H295 0.74"}, "loewdin_charges_e": {"H295": 0.04, "H299": 0.04, "mean of all atoms": 0.04}, "homo_lumo_gap_eV": {"r²SCAN+rVV10": 10.91, "HSE06-D3(BJ)": 11.49}}]}, "structures": {"about": "Positions in Å of the reacting groups and the atoms that hold them, with the vacuum along +z. The slab is periodic in its plane, so two bonded atoms may be printed a cell apart. The minima and saddles are r²SCAN+rVV10's.", "the path's start": "Si23 7.71 10.63 13.75; Si24 11.51 10.63 13.74; Si28 11.47 13.13 13.57; Si55 9.61 9.85 12.52; Si56 13.45 9.88 12.56; H295 11.50 10.14 15.14; Ge296 7.72 9.81 15.97; H297 6.47 10.27 16.72; H298 7.75 8.28 15.96; H299 8.95 10.31 16.73", "the saddle": "Si23 7.77 10.67 13.81; Si24 11.39 10.72 13.69; Si28 11.45 13.19 13.57; Si55 9.53 9.83 12.42; Si56 13.42 9.86 12.59; H295 12.25 10.49 15.20; Ge296 9.16 10.19 15.69; H297 8.58 10.64 17.06; H298 9.21 8.64 15.76; H299 11.38 10.42 15.42", "the path's end": "Si23 7.90 10.64 13.75; Si24 11.32 10.64 13.74; Si28 11.44 13.14 13.55; Si55 9.61 9.89 12.27; Si56 13.39 9.86 12.67; H295 13.51 7.63 15.73; Ge296 9.61 9.99 15.40; H297 9.62 10.60 16.81; H298 9.62 8.46 15.54; H299 13.05 8.14 15.44"}, "run_times": ["relaxations with the learned potential PET-MAD and D3(BJ) (299 atoms): 52 s on 8 vCPUs (AMD EPYC).", "search for the step's paths with the learned potential PET-MAD and D3(BJ) (299 atoms): 4,802 s on 16 vCPUs (AMD EPYC).", "r²SCAN+rVV10 relaxation in our DFT code, with the learned potential PET-MAD choosing the steps, 2 runs (297 to 299 atoms): 143 to 157 s each on 16 vCPUs (AMD EPYC).", "a run of our DFT code that needed more memory, 9 runs (297 to 299 atoms): 194 to 395 s each on 16 vCPUs (AMD EPYC, Intel Xeon).", "r²SCAN+rVV10 single point in our DFT code, with a search for lower electronic states, 7 runs (297 to 299 atoms): 205 to 734 s each on 32 vCPUs (AMD EPYC).", "r²SCAN+rVV10 search for saddles and their ends in our DFT code, with the learned potential PET-MAD choosing the steps (299 atoms): 13,340 s on 16 vCPUs (AMD EPYC).", "r²SCAN+rVV10 relaxation of a molecule in our DFT code, with the learned potential PET-MAD choosing the steps (2 atoms): 12 s on 8 vCPUs (AMD EPYC).", "r²SCAN+rVV10 single point of a molecule in our DFT code, with a search for lower electronic states (2 atoms): 22 s on 8 vCPUs (AMD EPYC).", "rev-vdW-DF2 single point of a molecule in our DFT code, with a search for lower electronic states (2 atoms): 14 s on 8 vCPUs (AMD EPYC).", "RPBE single point of a molecule in our DFT code, with a search for lower electronic states (2 atoms): 7 s on 8 vCPUs (AMD EPYC).", "HSE06-D3(BJ) single point of a molecule in our DFT code, with a search for lower electronic states (2 atoms): 13 s on 8 vCPUs (AMD EPYC).", "rev-vdW-DF2 single point in our DFT code, with a search for lower electronic states (299 atoms): 176 s on 32 vCPUs (Intel Xeon).", "RPBE single point in our DFT code, with a search for lower electronic states (299 atoms): 258 s on 16 vCPUs (AMD EPYC).", "HSE06-D3(BJ) single point in our DFT code, with a search for lower electronic states (299 atoms): 43 s on one H200.", "rev-vdW-DF2 single points on 3 structures in our DFT code, with a search for lower electronic states (299 atoms): 425 s on 32 vCPUs (AMD EPYC).", "RPBE single points on 3 structures in our DFT code, with a search for lower electronic states (299 atoms): 824 s on 16 vCPUs (AMD EPYC).", "HSE06-D3(BJ) single points on 3 structures in our DFT code, with a search for lower electronic states (299 atoms): 144 s on one H200.", "r²SCAN+rVV10 force constants by finite differences in our DFT code, 4 runs (297 to 299 atoms): 1,815 to 6,290 s each on 16 vCPUs (AMD EPYC, Intel Xeon).", "r²SCAN+rVV10 force constants by finite differences in our DFT code (2 atoms): 31 s on 8 vCPUs (AMD EPYC).", "single points of a molecule or a capped cluster in HSE06-D3(BJ), ωB97M-V, r²SCAN+rVV10, in a triple-zeta basis, in our DFT code, 5 runs (2 to 20 atoms): 5 to 21 s each on 8 vCPUs (AMD EPYC).", "CCSD(T) of a molecule or a capped cluster in a triple-zeta basis, with MP2 in a quadruple-zeta one, in our DFT code, 4 runs (18 to 20 atoms): 57 to 112 s each on 16 vCPUs (AMD EPYC).", "CCSD(T) of a molecule or a capped cluster in a triple-zeta basis, with MP2 in a quadruple-zeta one, in our DFT code (2 atoms): 7 s on 8 vCPUs (AMD EPYC)."]}